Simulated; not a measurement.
{"formula": "Gd3ZnAlS7", "space_group": "P6_3", "property": "effective masses", "method": {"name": "r²SCAN without spin–orbit coupling or phonons, as the bare bands' conductivity masses, averaged over each edge's carriers at 300 K", "program": "The DFT code and BoltzTraP2 26.3.1", "known_error": "We have no test on magnets or on bands as narrow as its electrons', whose masses depend strongly on the functional, and whose real carriers often hop as small polarons."}, "notes": ["A carrier's mass is the harmonic mean over directions.", "The distance to the next band is the least at one k-point, among the states within 0.1 eV of the edge.", "The masses are averaged over magnetic domains.", "Spin–orbit coupling on its heavy atoms can change the masses markedly.", "The moments are held in their order, which a real crystal may have lost at 300 K. Another order, even of nearly the same energy, can halve or double a heavy mass.", "Coordinates of k are in the reciprocal axes of the conventional cell.", "The remaining notes are on the crystal's structure and ground state.", "The gap in r²SCAN is typically 20 to 30% too narrow, by our tests.", "r²SCAN can choose the wrong magnetic order, or give one to a crystal that really has none."], "caution": "Some of these results are doubtful; see the notes after them.", "values": {"electron_mass_mₑ": 28, "electron_masses_by_direction_mₑ": {"in the ab plane": 44, "along c": 17}, "electron_density_of_states_mass_mₑ": 13, "effective_density_of_conduction_states_at_300_K_per_cm3": 1.2e+21, "conduction_bottom_at": "near k = (0.08, 0.06, 0.25)", "distance_to_the_next_conduction_band_of_its_spin_eV": 0.01, "hole_mass_mₑ": 1.2, "hole_masses_by_direction_mₑ": {"in the ab plane": 0.93, "along c": 2.5}, "hole_density_of_states_mass_mₑ": 1.6, "effective_density_of_valence_states_at_300_K_per_cm3": 5.1e+19, "valence_top_at": "near k = (0, 0, 0.07)", "distance_to_the_next_valence_band_of_its_spin_eV": 0.0}, "structure": {"cell": {"a": 9.785, "c": 6.21}, "sites": [["Gd", "6c", 0.1524, 0.3792, 0], ["Zn", "2a", 0, 0, 0.1602], ["Al", "2b", "1/3", "2/3", 0.4224], ["S", "2b", "1/3", "2/3", 0.7843], ["S", "6c", 0.0948, 0.572, 0.2686], ["S", "6c", 0.1099, 0.2561, 0.5795]], "relaxed_in": "r²SCAN", "starting_structure": "a calculated one from the Materials Project"}, "ground_state": {"method": "r²SCAN", "program": "dft", "energy_above_hull_meV_per_atom": 41, "magnetic_order": "antiferromagnetic", "kind_of_order_is_decided_in_this_method": false}, "notes_on_the_results": {"notes": ["The conduction bottom is probably gadolinium's empty 4f level, as it chiefly was in 161 of the 162 similar crystals with such heavy electrons whose edges we analysed. The electrons' masses then depend strongly on where that level falls, and in one repeat a second code's was nearly three times as heavy.", "The remaining notes are on the crystal's structure and ground state.", "The crystal's relaxation moved far from the starting structure.", "The magnetic order is undecided, since the lowest states are too close to rank with confidence."]}, "run_times": {"this_property": ["r²SCAN single point with band energies, 9 runs (24 atoms, 96 k-points, spin-polarised): from 78 s (bands at 2 k-points) to 4.2 min (bands at 160 k-points) on 16 vCPUs (AMD EPYC), summing to 28 min.", "BoltzTraP2, band interpolation and Boltzmann transport (24 atoms, 52 bands, 579 irreducible k-points): 17 s on 4 vCPUs (Intel Xeon).", "Together these used 7.5 vCPU-hours."]}}